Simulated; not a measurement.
{"formula": "EuMnRhGe2", "space_group": "I-4m2", "property": "Mössbauer parameters", "of": {"nucleus": "151Eu"}, "method": {"name": "r²SCAN", "program": "dft", "known_error": "In our tests its isomer shifts missed 26 measured ones by 1.3 mm/s on average, of a range of 14."}, "notes": ["The parameters are for atoms at rest. Velocities are for the γ ray of 21.54 keV. The coupling is eQVzz, for the ground level's tabulated quadrupole moment Q of +903 mb (Stone, IAEA, INDC(NDS)-0833, 2021).", "The isomer shift is against EuF₃, from the density at the nucleus by a straight line that is fitted to the measured shifts of 26 sites. It spreads the shifts of Eu(II) about half as widely again as they are measured. For Eu(III) it has held only in oxides and a fluoride. Beside Cl and Br, r²SCAN left that ion partly divalent, and its shift 4 mm/s too low. We haven't compared this nucleus's calculated couplings with measured ones.", "Spin–orbit coupling is left out, which can move the gradients at and beside Eu. In our tests it moved some heavy elements' by next to nothing, and Bi's in Bi₂Se₃ by over half.", "The gradients are those of the magnetic state, whose order, uneven filling of the orbitals or slight distortion can give a site a gradient or an asymmetry that the structure's symmetry forbids.", "In a metal, Eu that is really trivalent or of intermediate valence can come out too nearly divalent, with a shift that is several mm/s too low.", "The remaining notes are on the crystal's structure and ground state.", "r²SCAN puts Eu's filled 4f levels too high, which narrows the gap of a compound of divalent Eu or closes it, and its volume can be 5% too small. It also binds trivalent Eu too weakly, by about 0.6 eV for each Eu atom beyond its usual error, in our test against measurement.", "r²SCAN can give a metal moments that are too large, or that the real one lacks, and can choose the wrong order."], "caution": "The crystal's structure or ground state is in some doubt; see the notes after the results.", "values": {"sites": {"Eu": {"isomer_shift_mm_per_s": -7.9, "quadrupole_coupling_mm_per_s": -5.6, "Vzz_1e21_V_per_m2": -4.46, "asymmetry": 0.24, "Vzz_axis": "at 63° to its shortest bond (to Ge)"}}}, "structure": {"cell": {"a": 4.11, "c": 10.921}, "sites": [["Eu", "2a", 0, 0, 0], ["Mn", "2c", 0, 0.5, 0.25], ["Rh", "2d", 0, 0.5, 0.75], ["Ge", "4e", 0, 0, 0.3802]], "relaxed_in": "r²SCAN", "starting_structure": "a calculated one, made by putting other elements into a structure from the Materials Project or the Crystallography Open Database and relaxing it with the learned potential PET-OMat"}, "ground_state": {"method": "r²SCAN", "program": "dft", "energy_above_hull_meV_per_atom": 27, "magnetic_order": "antiferromagnetic"}, "notes_on_the_results": {"notes": ["No hyperfine field is given, since in our tests at Eu and Gd its contact part was 3 to 8 times the whole measured field.", "The remaining notes are on the crystal's structure and ground state.", "In its magnetic order, a distortion strains the crystal by up to 0.4%, which is averaged out in the structure that is given."]}, "run_times": {"this_property": ["r²SCAN single point with electric field gradients, 2 runs (10 atoms, spin-polarised): 73 s (1,152 k-points) and 2.1 min (2,160 k-points) on 16 vCPUs (AMD EPYC)."]}}